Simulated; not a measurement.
{"formula": "Sc5Mg2Rh2Pd", "space_group": "P4/mbm", "property": "orbital make-up of the electronic states", "method": {"name": "r²SCAN, with Löwdin's projections of the states", "program": "our DFT code", "known_error": "In our tests on 61 crystals, our DFT code and VASP agreed within 0.05 eV on a centre and 1 point on a share nine times in ten, but another choice of orbitals often changes a share by 10 to 60% of itself, and typically moves a centre by 0.1 eV, or by 0.3 for an early metal's d and 0.7 for a metal's p."}, "notes": ["Our DFT code projects the states on free atoms' orbitals, made orthogonal by Löwdin's method, and our own script averages over energy, so counts and shares are approximate.", "A shell's centre is the mean energy of the middle 80% of its filled states, over all its element's atoms, and its marks are the means around their 10% and 90% points. Its count includes its share of the bonds, so a formally empty shell has one too.", "Energies are from the Fermi level, and states are counted down to −12 eV, or −17 for Sc 3d. A shell may have gaps between its marks, so its centre is a mean and needn't be a level. Weight in a distant band can pull a mark far out, and the centre too.", "Densities of states are of both spins, and are converged to about 5%, except beside narrow peaks and in dips. Those at the Fermi level are averaged over about 0.1 eV, so beside a steep edge they take in its tail.", "The rest of the states lies in shells that aren't named, such as most elements' outer s, or in no orbital, as between the atoms. Most metals' empty p shells aren't projected on, so their neighbours' counts and shares take in part of that weight.", "The d shell of Sc is wide enough to take in part of the neighbours' states, so its weight in the filled states and at the Fermi level can be too high."], "structure": {"cell": {"a": 11.071, "c": 3.348}, "sites": [["Sc", "2c", 0, 0.5, 0.5], ["Sc", "8j", 0.0678, 0.1983, 0.5], ["Mg", "4g", 0.1763, 0.6763, 0], ["Rh", "4g", 0.3669, 0.8669, 0], ["Pd", "2a", 0, 0, 0]], "relaxed_in": "r²SCAN", "starting_structure": "a calculated one from the Alexandria database"}, "values": {"filled_shells": {"Sc 3d": {"electrons_per_atom": 1.8, "centre_eV": -1.82, "lower_mark_eV": -3.8, "upper_mark_eV": -0.2}, "Rh 4d": {"electrons_per_atom": 8.5, "centre_eV": -2.82, "lower_mark_eV": -3.7, "upper_mark_eV": -1.8}, "Pd 4d": {"electrons_per_atom": 9.3, "centre_eV": -3.62, "lower_mark_eV": -4.2, "upper_mark_eV": -2.7}}, "states_at_the_fermi_level_per_eV_per_atom": 0.85, "mean_states_per_eV_per_atom_in_ranges_from_the_fermi_level": {"−1.5 to 0 eV": 0.59, "−0.3 to 0 eV": 0.86, "0 to 0.3 eV": 0.76, "0 to 1.5 eV": 0.84}, "shares_at_the_fermi_level_percent": {"Sc 3d": 60, "Rh 4d": 6, "Pd 4d": 2, "the rest": 31}, "states_at_the_fermi_level_per_eV_per_atom_of_its_element": {"Sc 3d": 1.03, "Rh 4d": 0.26, "Pd 4d": 0.19}}, "ground_state": {"method": "r²SCAN", "program": "our DFT code", "energy_above_hull_meV_per_atom": 57, "magnetic_order": "none"}, "notes_on_the_results": {"notes": ["Within 1.5 eV of the Fermi level the density of states, per eV and atom and averaged over about 0.1 eV, is highest (1.16) at +1.20 eV. Within 1.5 eV of the Fermi level it is lowest (0.42) at −0.85 eV."]}, "run_times": {"this_property": ["Our DFT code, r²SCAN single point with density of states (20 atoms, 176 k-points, 720-point k-mesh for the density of states): 43 s on 16 vCPUs (AMD EPYC)."]}}